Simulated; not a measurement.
{"formula": "Sc4GeS2", "space_group": "Cmcm", "property": "surface energy and work function", "of": {"face": "(1 3 0)", "termination": "ScGe, with 2 Sc at 0.40 Å beneath it as cut"}, "method": {"name": "r²SCAN on a slab", "program": "dft", "known_error": "In our r²SCAN tests, work functions were 0.2 eV too low on average and up to 0.7 (37 faces of 16 crystals), and five elements' mean surface energies within 21% of measurement; compounds' are untested."}, "notes": ["The surface stress is rough: in our test on one face of a metal, it went from 0.8 to 1.9 N/m with the mesh and the thickness.", "The slab is bare and stoichiometric. A learned potential (PET-OMat) chose its cut and starting positions, from which r²SCAN relaxed it. A reconstruction may have been missed, and no other thickness was tried."], "structure": {"cell": {"a": 3.733, "b": 11.962, "c": 12.177}, "sites": [["Sc", "4a", 0, 0, 0], ["Sc", "4c", 0, 0.4458, 0.25], ["Sc", "8f", 0, 0.2715, 0.6231], ["Ge", "4c", 0, 0.1085, 0.25], ["S", "8f", 0, 0.3647, 0.0605]], "relaxed_in": "r²SCAN", "starting_structure": "a calculated one from the Alexandria database", "slab": {"atoms": 56, "thickness_A": 10.9, "surface_cell": {"a": 8.19, "b": 12.18, "gamma": 90.0}}}, "values": {"surface_energy_J_per_m2": 0.91, "work_function_eV": 3.46, "tensile_surface_stress_averaged_over_directions_N_per_m": 1.3, "outer_atoms_move_out_from_slab_middle_A": {"Ge": 0.06, "Sc": -0.28}}, "ground_state": {"method": "r²SCAN", "program": "dft", "energy_above_hull_meV_per_atom": 27, "magnetic_order": "none"}, "notes_on_the_results": {"notes": ["The cut breaks 18.0 Sc–Sc (3.55 to 3.63 Å), 8.0 Sc–S (2.58 to 2.59 Å) and 6.0 Sc–Ge (2.70 to 2.82 Å) bonds per nm², for the two new faces together."]}, "run_times": {"this_property": ["The learned potential PET-OMat, first guess at the structure, which DFT may not use (14 atoms): 7 s on 4 vCPUs (Intel Xeon).", "The learned potential PET-OMat, screening and relaxations of candidate slabs, 3 runs (at most 112 atoms): from 32 s (1 face) to 4.2 min (14 faces) on 16 vCPUs (Intel Xeon), summing to 5.7 min.", "r²SCAN relaxation in a fixed cell (56 atoms, 15 k-points, cell with vacuum, 5 steps): 62 s on 16 vCPUs (AMD EPYC).", "r²SCAN single point, 2 runs: 81 s (14 atoms, 840 k-points) and 2.9 min (56 atoms, 35 k-points, cell with vacuum) on 4 vCPUs (Intel Xeon 6975P-C).", "r²SCAN relaxation in a fixed cell, 2 runs (cell with vacuum): 65 s (84 atoms, 12 k-points, 6 steps) and 78 s (28 atoms, 40 k-points, 5 steps) on 16 vCPUs (Intel Xeon).", "r²SCAN relaxation in a fixed cell (14 atoms, 60 k-points, cell with vacuum, 6 steps): 2.2 min on 4 vCPUs (Intel Xeon Platinum 8488C).", "r²SCAN single point, 4 runs: from 48 s (28 atoms, 450 k-points) to 95 s (14 atoms, 875 k-points) on 16 vCPUs (Intel Xeon), summing to 4.8 min.", "r²SCAN single point, 2 runs (14 atoms): 2.4 min (810 k-points) and 6.4 min (135 k-points, cell with vacuum) on 4 vCPUs.", "Together these used 4.7 vCPU-hours.", "These runs were for 4 cuts of its faces together."]}}